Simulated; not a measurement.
{"formula": "La9In4", "space_group": "I4/m", "property": "orbital make-up of the electronic states", "method": {"name": "r²SCAN, with Löwdin's projections of the states", "program": "our DFT code", "known_error": "In our tests on 61 crystals, our DFT code and VASP agreed within 0.05 eV on a centre and 1 point on a share nine times in ten, but another choice of orbitals often changes a share by 10 to 60% of itself, and typically moves a centre by 0.1 eV, or by 0.3 for an early metal's d and 0.7 for a metal's p."}, "notes": ["Our DFT code projects the states on free atoms' orbitals, made orthogonal by Löwdin's method, and our own script averages over energy, so counts and shares are approximate.", "A shell's centre is the mean energy of the middle 80% of its filled states, over all its element's atoms, and its marks are the means around their 10% and 90% points. Its count includes its share of the bonds, so a formally empty shell has one too.", "Energies are from the Fermi level, and states are counted down to −12 eV, or −17 for La 5d, In 5s and In 5p. A shell may have gaps between its marks, so its centre is a mean and needn't be a level. Weight in a distant band can pull a mark far out, and the centre too.", "Densities of states are of both spins, and are converged to about 5%, except beside narrow peaks and in dips. Those at the Fermi level are averaged over about 0.1 eV, so beside a steep edge they take in its tail.", "The rest of the states lies in shells that aren't named, such as most elements' outer s, or in no orbital, as between the atoms. Most metals' empty p shells aren't projected on, so their neighbours' counts and shares take in part of that weight.", "The d shell of La is wide enough to take in part of the neighbours' states, so its weight in the filled states and at the Fermi level can be too high.", "The f shell of La is empty in the free atom, so its count is mixed in from other states, and its weight in the filled states and at the Fermi level depends much on the projection.", "These states are calculated without spin–orbit coupling, which would split In 5p."], "caution": "The crystal's structure or ground state is in some doubt; see the notes after the results.", "values": {"filled_shells": {"La 5d": {"electrons_per_atom": 2.2, "centre_eV": -1.15, "lower_mark_eV": -3.7, "upper_mark_eV": -0.2}, "La 4f": {"electrons_per_atom": 0.1, "centre_eV": -0.75, "lower_mark_eV": -2.4, "upper_mark_eV": -0.1}, "In 5s": {"electrons_per_atom": 1.2, "centre_eV": -5.29, "lower_mark_eV": -5.7, "upper_mark_eV": -4.5}, "In 5p": {"electrons_per_atom": 2.1, "centre_eV": -1.31, "lower_mark_eV": -2.2, "upper_mark_eV": -0.4}}, "states_at_the_fermi_level_per_eV_per_atom": 1.08, "mean_states_per_eV_per_atom_in_ranges_from_the_fermi_level": {"−1.5 to 0 eV": 1.08, "−0.3 to 0 eV": 1.01, "0 to 0.3 eV": 1.06, "0 to 1.5 eV": 1.46}, "shares_at_the_fermi_level_percent": {"La 5d": 72, "In 5p": 12, "La 4f": 8, "In 5s": 1, "the rest": 8}, "states_at_the_fermi_level_per_eV_per_atom_of_its_element": {"La 5d": 1.12, "La 4f": 0.12, "In 5s": 0.028, "In 5p": 0.43}}, "structure": {"cell": {"a": 12.93, "c": 5.291}, "sites": [["La", "2a", 0, 0, 0], ["La", "8h", 0.0945, 0.3746, 0], ["La", "8h", 0.3053, 0.5976, 0], ["In", "8h", 0.1119, 0.7712, 0]], "relaxed_in": "r²SCAN", "starting_structure": "a calculated one, made by putting other elements into a structure from the Materials Project or the Crystallography Open Database and relaxing it with the learned potential PET-OMat"}, "ground_state": {"method": "r²SCAN", "program": "our DFT code", "energy_above_hull_meV_per_atom": 23, "magnetic_order": "ferromagnetic", "kind_of_order_is_decided_in_this_method": false}, "notes_on_the_results": {"notes": ["Within 1.5 eV of the Fermi level the density of states, per eV and atom and averaged over about 0.1 eV, is highest (2.79) at the upper end of that range. Within 1.5 eV of the Fermi level it is lowest (0.78) at −0.35 eV.", "The remaining notes are on the crystal's structure and ground state.", "The magnetic order is undecided, since a rougher run with opposed spins, which are slight within the atomic spheres, ended near or below parallel spins and wasn't followed up. DFT often gives a metal weak moments that the real one lacks, so this one's may not be real."]}, "run_times": {"this_property": ["Our DFT code, r²SCAN single point with density of states (13 atoms, 7×7×7 k-mesh, 14×14×14 k-mesh for the density of states, spin-polarised): 5.8 min on 16 vCPUs (AMD EPYC)."]}}